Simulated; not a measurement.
{"formula": "Lu2Nb2O7", "space_group": "Fd-3m", "property": "plasma frequency and Fermi velocity", "method": {"name": "r²SCAN", "program": "The DFT code and BoltzTraP2 26.3.1", "known_error": "In our tests on 28 metals, its plasma frequencies missed the measured ones by 13% in the median and were mostly too high, most of all in the magnets Fe and FeSn, at 1.7 and 2.6 times the measured."}, "notes": ["BoltzTraP2 interpolated the bands from 343 irreducible k-points. The sums over the Fermi surface are at 300 K, without spin–orbit coupling, averaged over magnetic domains. The plasma frequency is Drude's, unscreened. All electrons are taken to have one mean free path λ, which isn't calculated. Correlations that make electrons heavier are left out.", "These are the figures of the magnetic order that is given, and can change much with that order.", "The remaining notes are on the crystal's structure and ground state.", "Without a U, r²SCAN can turn an insulating oxide or halide with moments into a metal.", "r²SCAN can give a metal moments that are too large, or that the real one lacks, and can choose the wrong order."], "caution": "Some of these results are doubtful; see the notes after them.", "structure": {"origin_choice": 2, "cell": {"a": 10.206}, "sites": [["Lu", "16c", 0, 0, 0], ["Nb", "16d", 0.5, 0.5, 0.5], ["O", "8a", 0.125, 0.125, 0.125], ["O", "48f", 0.4039, 0.125, 0.125]], "relaxed_in": "r²SCAN", "starting_structure": "a calculated one from the Materials Project"}, "values": {"plasma_frequency_eV": 0.37, "rms_fermi_velocity_1e5_m_per_s": 1.48, "resistivity_times_mean_free_path_1e-16_ohm_m2": 575}, "ground_state": {"method": "r²SCAN", "program": "dft", "energy_above_hull_meV_per_atom": 89, "magnetic_order": "antiferromagnetic"}, "notes_on_the_results": {"notes": ["On their own k-mesh, these sums have 0.028 states per eV and atom at the Fermi level.", "In this method it has few carriers, whose number rests on a slight overlap of the bands, so these figures are only rough.", "The remaining notes are on the crystal's structure and ground state.", "In its magnetic order, a distortion strains the crystal by up to 0.4% and shifts atoms by up to 0.01 Å, which is averaged out in the structure that is given."]}, "run_times": {"this_property": ["r²SCAN single point with band energies, 5 runs (22 atoms, 7×7×7 k-mesh, spin-polarised): from 34 s (bands at 64 k-points) to 1.9 min (bands at 320 k-points) on 16 vCPUs (AMD EPYC), summing to 5.9 min.", "BoltzTraP2, band interpolation and Boltzmann transport, 3 runs (22 atoms, 8 bands): from 3 s (64 irreducible k-points) to 3 s (343 irreducible k-points) on 4 vCPUs (Intel Xeon), summing to 9 s.", "Together these used 94 vCPU-minutes."]}}